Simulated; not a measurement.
{"formula": "Rb2CdNp3S8", "space_group": "Cm", "property": "relaxed structure and formation energy", "method": {"name": "r²SCAN+rVV10", "program": "dft", "known_error": "On compounds of Pa to Cm in our tests, with or without rVV10, it missed over 50 measured formation enthalpies by 0.07 to 0.08 eV per atom and 147 volumes by 2.2% on average."}, "notes": ["A learned potential took the relaxation's first steps, and DFT finished it. No distortion of lower symmetry was looked for, except any that an order of spins or orbitals brings, so the crystal may be unstable against one.", "In our tests the cohesive energies of Th to Cm missed by up to 1 eV per atom.", "A label such as Rb1 counts that element's sites, in the structure's order.", "The formation energy is relative to bcc Rb, hcp Cd, α-Np and orthorhombic S₈.", "A partly filled 5f shell has several states in r²SCAN, and a calculation can end in one that is up to 0.1 eV per atom above the lowest, with another gap and another ranking of the magnetic orders. An order of the 5f electrons can distort a crystal far more here than it really does: in our tests it strained a cubic one by 3.5%.", "The moments on neptunium are the spins alone, without the orbital moment, which opposes the spin and is usually as large or larger. The real moments on neptunium, and their order, may be quite different, or they may vanish.", "Neptunium has no stable isotope, so this crystal is radioactive.", "r²SCAN+rVV10 can choose the wrong magnetic order, or give one to a crystal that really has none."], "caution": "Some of these results are doubtful; see the notes after them.", "values": {"formation_energy_eV_per_atom": -1.596, "cohesive_energy_eV_per_atom": 4.62, "band_gap_eV": 0.92, "gap_is_direct": true, "least_direct_gap_eV": 0.92, "density_g_per_cm3": 4.68, "volume_Å3_per_atom": 31.74, "magnetic_order": "ferromagnetic", "kind_of_order_is_decided_in_this_method": false, "net_moment_μB_per_formula_unit": 9.0, "dimensions_of_bonding": 3, "is_polar": true, "nearest_neighbours_Å": {"Cd–S": 2.63, "Np–S": 2.68, "Rb–S": 3.13}, "neighbours": {"Rb1": "6 S at 3.23 to 3.54 Å", "Rb2": "4 S (1 at 3.13, 1 at 3.18 and 2 at 3.27 Å) [RbS₄, with angles of 78, 79, 123 and 151°]", "Cd": "6 S at 2.63 to 3.00 Å [CdS₆ octahedron, uneven bonds, angles 82 to 105°]", "Np1 and Np2": "6 S at 2.68 to 2.73 Å [NpS₆ octahedron, angles 83 to 96°]", "S1": "3 Np (2 at 2.70 and 1 at 2.73 Å) and 1 Rb at 3.13 Å", "S2 and S5": "2 Np at 2.68 to 2.70 Å, 1 Cd at 2.76 to 3.00 Å and 2 Rb at 3.18 to 3.46 Å", "S3 and S6": "1 Cd at 2.63 to 2.69 Å, 2 Np at 2.71 Å and 1 Rb at 3.23 to 3.54 Å", "S4": "3 Np at 2.71 Å"}, "shortest_distances_of_other_pairs_Å": {"Cd–Np": 3.92, "Rb–Cd": 3.95, "Np–Np": 3.96}}, "structure": {"cell": {"a": 13.777, "b": 8.005, "c": 9.654, "beta": 123.43}, "sites": [["Rb", "2a", 0, 0, 0], ["Rb", "2a", 0.3248, 0, 0.0406], ["Cd", "2a", 0.512, 0, 0.5313], ["Np", "2a", 0.0017, 0, 0.4887], ["Np", "4b", 0.2541, 0.2529, 0.4926], ["S", "2a", 0.2388, 0, 0.6655], ["S", "2a", 0.2729, 0, 0.3237], ["S", "2a", 0.7388, 0, 0.6712], ["S", "2a", 0.7658, 0, 0.3106], ["S", "4b", 0.0211, 0.2415, 0.3131], ["S", "4b", 0.4894, 0.2663, 0.681]], "relaxed_in": "r²SCAN+rVV10", "before_relaxation": {"source": "a calculated one from the Alexandria database", "space_group": "R3m", "cell": {"a": 7.975, "c": 24.606}, "sites": [["Rb", "3a", 0, 0, 0], ["Rb", "3a", 0, 0, 0.3501], ["Cd", "3a", 0, 0, 0.5108], ["Np", "9b", 0.1656, 0.8344, 0.8316], ["S", "3a", 0, 0, 0.2209], ["S", "3a", 0, 0, 0.7742], ["S", "9b", 0.1613, 0.8387, 0.1073], ["S", "9b", 0.1747, 0.8253, 0.5589]]}}, "notes_on_the_results": {"notes": ["The crystal's relaxation began in space group R3m with 14 atoms in the primitive cell, and didn't keep that symmetry.", "Through its 6 S, Cd shares edges with 6 Np. Through its 6 S, each Np shares edges with 2 Cd and 4 Np. That count leaves out Rb.", "No energy above the hull was calculated in this method.", "The magnetic order is undecided, since the lowest states are too close to rank with confidence.", "The band gap is direct, at Γ. Both edges of the gap belong to the majority spin. The conduction bands are as low at the zone-boundary point k = (0, 0, 0.5), to within 0.01 eV. r²SCAN puts the filled 5f levels of neptunium too high and the empty ones too low, so the real gap may be much wider than r²SCAN's. Here k is in the reciprocal axes of the conventional cell.", "The f electrons can settle in several states here, and a plain start needn't reach the lowest. So after a first relaxation and search of the magnetic orders, the DFT code searched for it, on coarse settings and with no symmetry imposed. The r²SCAN+rVV10 structure and order were then found again, starting from that search's orbitals. A lower state may still exist, as in a larger cell. Each search of the orbitals was also tried with a negligible U, of 10⁻⁶ eV, which can change where it ends. The crystal isn't compared with competing phases, since their orbitals weren't searched in that way. The ground state wasn't run with spin–orbit coupling."]}, "run_times": {"relaxation_and_ground_state": ["The learned potential PET-OMat, first guess at the structure, which DFT may not use (14 atoms): 8 s on 4 vCPUs (AMD EPYC).", "r²SCAN+rVV10 single point, 30 runs: from 48 s (14 atoms, 25 k-points, light settings) to 45 min (28 atoms, 50 k-points, spin-polarised) on 4 vCPUs (Intel Xeon), summing to 4.5 h.", "r²SCAN+rVV10 single point, 18 runs (spin-polarised): from 86 s (28 atoms, 16 k-points, light settings) to 19 min (28 atoms, 54 k-points, light settings) on 16 vCPUs (Intel Xeon), summing to 2.1 h.", "r²SCAN+rVV10 relaxation, 5 runs (spin-polarised): from 5.8 min (14 atoms, 50 k-points, 7 steps) to 76 min (28 atoms, 15 k-points, 17 steps) on 16 vCPUs (Intel Xeon), summing to 2.5 h.", "r²SCAN+rVV10 relaxation (28 atoms, 50 k-points, spin-polarised, 9 steps): 38 min on 32 vCPUs (Intel Xeon).", "r²SCAN+rVV10 relaxation (14 atoms, 45 k-points, spin-polarised, 12 steps): 49 min on 4 vCPUs (Intel Xeon).", "r²SCAN+rVV10 relaxation, with its SCF unconverged, 3 runs (28 atoms, spin-polarised): from 6.9 min (50 k-points) to 11 min (15 k-points) on 16 vCPUs, summing to 27 min.", "r²SCAN+rVV10 search for the lowest filling of the orbitals, 6 runs (spin-polarised, light settings): from 86 s (14 atoms, 9 k-points) to 18 min (28 atoms, 4 k-points) on 4 vCPUs (Intel Xeon), summing to 40 min.", "r²SCAN+rVV10 single point with band energies, 2 runs (14 atoms, 100 k-points, spin-polarised): 15 min (bands at 87 k-points) and 15 min (bands at 10 k-points) on 4 vCPUs (Intel Xeon).", "Together these used 127 vCPU-hours."]}}